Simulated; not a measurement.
{"formula": "BaTh2S5", "space_group": "P2_1/c", "property": "band gap under pressure", "method": {"name": "r²SCAN+rVV10, from cells of slightly less and more volume with the shape and atoms relaxed, at 0 K", "program": "dft", "known_error": "In our tests of r²SCAN on nine mostly stiff crystals without moments, the gap's dE/d ln V was on average 1.0 eV from the measured one and its dE/dP 7 meV per GPa, though a soft crystal's error per GPa can be many times that."}, "notes": ["The slopes leave out spin–orbit coupling, which can change them.", "The remaining notes are on the crystal's structure and ground state.", "The gap in r²SCAN+rVV10 is typically 20 to 30% too narrow, by our tests."], "values": {"gap_slope_with_pressure_meV_per_GPa": -27.7, "gap_slope_with_log_volume_eV": 1.95, "least_direct_gap_slope_with_log_volume_eV": 1.95, "hydrostatic_bulk_modulus_GPa": 70.2}, "structure": {"cell": {"a": 8.628, "b": 7.648, "c": 12.095, "beta": 90.34}, "sites": [["Ba", "4e", 0.0093, 0.0509, 0.3319], ["Th", "4e", 0.252, 0.5695, 0.491], ["Th", "4e", 0.4983, 0.5213, 0.1784], ["S", "4e", 0.0374, 0.1764, 0.0778], ["S", "4e", 0.2725, 0.6913, 0.7165], ["S", "4e", 0.2831, 0.1658, 0.812], ["S", "4e", 0.2882, 0.5474, 0.9981], ["S", "4e", 0.4593, 0.1608, 0.1003]], "relaxed_in": "r²SCAN+rVV10", "starting_structure": "a calculated one from the Materials Project"}, "ground_state": {"method": "r²SCAN+rVV10", "program": "dft", "energy_above_hull_meV_per_atom": 0, "band_gap_eV": 2.06, "band_gap_with_spin_orbit_eV": 2.03, "magnetic_order": "none"}, "notes_on_the_results": {"notes": ["With 2% less and more volume (steps of 0.02 in ln V), and the shape and atoms relaxed, the pressure changes by +1.46 and −1.35 GPa, which is a bulk modulus of 70.2 GPa. Each 1% of volume changes a by 0.24%, b by 0.32% and c by 0.44%, and the angles too.", "The r²SCAN+rVV10 gap changes by −41 meV when squeezed and by +36 meV when stretched, so dE/d ln V is 1.95 eV and dE/dP is −27.7 meV per GPa.", "The gap stays direct, so the least direct gap has nearly the same slope."]}, "run_times": {"this_property": ["r²SCAN+rVV10 relaxation in a fixed cell, 7 runs (32 atoms, 48 k-points): from 22 s (1 step) to 51 s (4 steps) on 16 vCPUs (AMD EPYC), summing to 4.7 min.", "r²SCAN+rVV10 single point with band energies, 3 runs (32 atoms, 18 k-points, bands at 21 k-points): 15 to 19 s each on 16 vCPUs (AMD EPYC), summing to 50 s.", "Together these used 88 vCPU-minutes."]}}